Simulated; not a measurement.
{"material": "amorphous CaO on 4H-SiC", "family": "amorphous insulators on GaN and silicon carbide", "design": {"channel": "4H-SiC", "host": "Ca", "guest": null, "share": 0.2, "nitrogen": 0}, "what": "one periodic stack of amorphous CaO and 4H-SiC(0001), with two interfaces", "formula": "Ca52C120H24O64Si120", "method": "Quenched from the melt with the learned potential PET-MAD, and partly relaxed in r²SCAN with the channel's inner planes held. The barriers use this stack's line-up, HSE06 edges for the channel, and dielectric-dependent PBE0 edges for the vibrating glass. The channel is two mirrored halves, whose backs are capped with hydrogen and face each other across a gap.", "check_against_measurements": {"summary": "Barriers for holes were compared with 18 photoemission values from three groups, mostly of simple oxides on GaN. A change of insulator within one group's values was 0.63 eV off, against 1.03 eV for predicting no change, but among the metal oxides alone it was hardly better than predicting no change. Barriers for electrons failed the same check (1.6 eV off, no better than no change), and oxynitrides, the interface's own dipole and the other properties are unchecked.", "properties": {"barrier for holes": {"bar": "missed, with an error in a change of 0.63 eV, where 0.5 was allowed and predicting no change gives 1.03", "least_change_taken_as_resolved": "0.65 eV"}}, "failed": {"barrier for electrons": "an error in a change of 1.63 eV, against a bar of 0.50 and 1.60 for predicting no change"}}, "known_limit": "Against 12 measured cases on GaN and SiC, ten of this method's conduction edges were within about 0.8 eV, as often high as low. MgO's was about 3 eV too low, and that of an oxide of Al and Ti 1.5 eV too high. So a change in the barrier for electrons between insulators was no better than predicting none.", "caveats": ["By our own rule, a cell is partly crystallised if its cations' strongest Bragg peak is over half a perfect crystal's. Glassy ones have 0.15 to 0.4 of it, and some lie between.", "The hybrid's gaps of these glasses can miss those of real films by about 2 eV either way. Silica's is 9.9 eV against a measured 8.9 (Afanas'ev and Stesmans, 2000), and MgO's barriers on GaN are 2.3 eV for holes and 0.1 for electrons, against a measured 1.2 and 2.8 (Supardan and colleagues, 2019)."], "quench_ps": 13.8, "partly_crystallised": false, "strongest_bragg_peak_of_the_cations": 0.363, "barriers_ev": {"electrons": null, "holes": null}, "r2scan_gap_at_one_k_point_ev": 0.037, "largest_force_left_ev_angstrom": 0.205, "structure_from_learned_potential": {"lattice_angstrom": [[9.228, 5.328, 0.0], [-9.228, 5.328, 0.0], [0.0, 0.0, 51.872]], "sites_fractional": [["Si", 0.995, 0.5009, 0.5294], ["Si", 0.1749, 0.8343, 0.5288], ["Si", 0.0028, 0.0037, 0.5287], ["Si", 0.1702, 0.3439, 0.5289], ["Si", 0.3367, 0.6699, 0.5294], ["Si", 0.329, 0.1651, 0.5295], ["Si", 0.5033, 0.4967, 0.5297], ["Si", 0.6629, 0.8314, 0.529], ["Si", 0.5099, 0.0108, 0.5294], ["Si", 0.6691, 0.3368, 0.5288], ["Si", 0.8392, 0.6782, 0.5292], ["Si", 0.8407, 0.1666, 0.5293], ["C", 0.167, 0.6645, 0.5167], ["C", 0.3383, 0.0036, 0.5167], ["C", 0.167, 0.1724, 0.5166], ["C", 0.3398, 0.5048, 0.5167], ["C", 0.5007, 0.8383, 0.5166], ["C", 0.4992, 0.3303, 0.5166], ["C", 0.6675, 0.6671, 0.5168], ["C", 0.8333, 0.9977, 0.5165], ["C", 0.6754, 0.1729, 0.5165], ["C", 0.833, 0.506, 0.5166], ["C", 0.008, 0.8392, 0.5164], ["C", 0.001, 0.3368, 0.5165], ["Si", 0.1665, 0.6659, 0.4803], ["Si", 0.3343, 0.0008, 0.4803], ["Si", 0.1667, 0.1678, 0.4802], ["Si", 0.3347, 0.501, 0.4803], ["Si", 0.4999, 0.8342, 0.4803], ["Si", 0.4996, 0.3326, 0.4803], ["Si", 0.6666, 0.6664, 0.4803], ["Si", 0.8331, 0.9994, 0.4802], ["Si", 0.6683, 0.1677, 0.4802], ["Si", 0.8331, 0.5011, 0.4802], ["Si", 0.0014, 0.8343, 0.4801], ["Si", 0.9999, 0.3339, 0.4802], ["C", 0.1667, 0.5, 0.4677], ["C", 0.3333, 0.8333, 0.4677], ["C", 0.1667, 1.0, 0.4677], ["C", 0.3333, 0.3333, 0.4677], ["C", 0.5, 0.6667, 0.4677], ["C", 0.5, 0.1667, 0.4677], ["C", 0.6667, 0.5, 0.4677], ["C", 0.8333, 0.8333, 0.4677], ["C", 0.6667, 1.0, 0.4677], ["C", 0.8333, 0.3333, 0.4677], ["C", 0.0, 0.6667, 0.4677], ["C", 0.0, 0.1667, 0.4677], ["Si", 0.1667, 0.5, 0.4312], ["Si", 0.3333, 0.8333, 0.4312], ["Si", 0.1667, 1.0, 0.4312], ["Si", 0.3333, 0.3333, 0.4312], ["Si", 0.5, 0.6667, 0.4312], ["Si", 0.5, 0.1667, 0.4312], ["Si", 0.6667, 0.5, 0.4312], ["Si", 0.8333, 0.8333, 0.4312], ["Si", 0.6667, 1.0, 0.4312], ["Si", 0.8333, 0.3333, 0.4312], ["Si", 0.0, 0.6667, 0.4312], ["Si", 0.0, 0.1667, 0.4312], ["C", 0.1667, 0.6667, 0.4191], ["C", 0.3333, 0.0, 0.4191], ["C", 0.1667, 0.1667, 0.4191], ["C", 0.3333, 0.5, 0.4191], ["C", 0.5, 0.8333, 0.4191], ["C", 0.5, 0.3333, 0.4191], ["C", 0.6667, 0.6667, 0.4191], ["C", 0.8333, 0.0, 0.4191], ["C", 0.6667, 0.1667, 0.4191], ["C", 0.8333, 0.5, 0.4191], ["C", 0.0, 0.8333, 0.4191], ["C", 0.0, 0.3333, 0.4191], ["Si", 0.1667, 0.6667, 0.3827], ["Si", 0.3333, 0.0, 0.3827], ["Si", 0.1667, 0.1667, 0.3827], ["Si", 0.3333, 0.5, 0.3827], ["Si", 0.5, 0.8333, 0.3827], ["Si", 0.5, 0.3333, 0.3827], ["Si", 0.6667, 0.6667, 0.3827], ["Si", 0.8333, 0.0, 0.3827], ["Si", 0.6667, 0.1667, 0.3827], ["Si", 0.8333, 0.5, 0.3827], ["Si", 0.0, 0.8333, 0.3827], ["Si", 0.0, 0.3333, 0.3827], ["C", 1.0, 0.5, 0.3707], ["C", 0.1667, 0.8333, 0.3707], ["C", 0.0, 0.0, 0.3707], ["C", 0.1667, 0.3333, 0.3707], ["C", 0.3333, 0.6667, 0.3707], ["C", 0.3333, 0.1667, 0.3707], ["C", 0.5, 0.5, 0.3707], ["C", 0.6667, 0.8333, 0.3707], ["C", 0.5, 1.0, 0.3707], ["C", 0.6667, 0.3333, 0.3707], ["C", 0.8333, 0.6667, 0.3707], ["C", 0.8333, 0.1667, 0.3707], ["Si", 1.0, 0.5, 0.3341], ["Si", 0.1667, 0.8333, 0.3341], ["Si", 0.0, 0.0, 0.3341], ["Si", 0.1667, 0.3333, 0.3341], ["Si", 0.3333, 0.6667, 0.3341], ["Si", 0.3333, 0.1667, 0.3341], ["Si", 0.5, 0.5, 0.3341], ["Si", 0.6667, 0.8333, 0.3341], ["Si", 0.5, 1.0, 0.3341], ["Si", 0.6667, 0.3333, 0.3341], ["Si", 0.8333, 0.6667, 0.3341], ["Si", 0.8333, 0.1667, 0.3341], ["C", 0.1667, 0.6667, 0.322], ["C", 0.3333, 0.0, 0.322], ["C", 0.1667, 0.1667, 0.322], ["C", 0.3333, 0.5, 0.322], ["C", 0.5, 0.8333, 0.322], ["C", 0.5, 0.3333, 0.322], ["C", 0.6667, 0.6667, 0.322], ["C", 0.8333, 0.0, 0.322], ["C", 0.6667, 0.1667, 0.322], ["C", 0.8333, 0.5, 0.322], ["C", 0.0, 0.8333, 0.322], ["C", 0.0, 0.3333, 0.322], ["H", 0.1667, 0.6667, 0.3014], ["H", 0.3333, 0.0, 0.3014], ["H", 0.1667, 0.1667, 0.3014], ["H", 0.3333, 0.5, 0.3014], ["H", 0.5, 0.8333, 0.3014], ["H", 0.5, 0.3333, 0.3014], ["H", 0.6667, 0.6667, 0.3014], ["H", 0.8333, 0.0, 0.3014], ["H", 0.6667, 0.1667, 0.3014], ["H", 0.8333, 0.5, 0.3014], ["H", 0.0, 0.8333, 0.3014], ["H", 0.0, 0.3333, 0.3014], ["Si", 0.0029, 0.5078, 0.998], ["Si", 0.1746, 0.837, 0.9988], ["Si", 0.9993, 0.9982, 0.0092], ["Si", 0.1678, 0.3431, 0.0002], ["Si", 0.3372, 0.6704, 0.9993], ["Si", 0.3321, 0.1662, 0.9977], ["Si", 0.5024, 0.5035, 0.999], ["Si", 0.6655, 0.8362, 0.9991], ["Si", 0.5043, 0.0028, 0.9993], ["Si", 0.6753, 0.3321, 0.9992], ["Si", 0.828, 0.6667, 0.9991], ["Si", 0.8413, 0.1722, 0.9982], ["C", 0.1697, 0.6701, 0.0118], ["C", 0.3358, 0.0041, 0.0116], ["C", 0.1666, 0.1696, 0.0117], ["C", 0.3364, 0.5028, 0.0124], ["C", 0.5016, 0.8359, 0.0124], ["C", 0.5015, 0.3329, 0.0105], ["C", 0.6665, 0.67, 0.0121], ["C", 0.8342, 0.0023, 0.0125], ["C", 0.6726, 0.166, 0.0121], ["C", 0.8356, 0.5046, 0.0117], ["C", 0.002, 0.8315, 0.0119], ["C", 0.0009, 0.3394, 0.0119], ["Si", 0.1675, 0.6671, 0.0479], ["Si", 0.3345, 0.0009, 0.0479], ["Si", 0.1681, 0.1685, 0.0491], ["Si", 0.3341, 0.5012, 0.0483], ["Si", 0.4998, 0.8333, 0.0482], ["Si", 0.5006, 0.3329, 0.0474], ["Si", 0.6658, 0.6664, 0.0482], ["Si", 0.8319, 0.0006, 0.0492], ["Si", 0.668, 0.1667, 0.0481], ["Si", 0.8335, 0.5005, 0.0479], ["Si", 0.0003, 0.8313, 0.0491], ["Si", 0.9996, 0.3353, 0.0481], ["C", 0.1667, 0.5, 0.0606], ["C", 0.3333, 0.8333, 0.0606], ["C", 0.1667, 1.0, 0.0606], ["C", 0.3333, 0.3333, 0.0606], ["C", 0.5, 0.6667, 0.0606], ["C", 0.5, 0.1667, 0.0606], ["C", 0.6667, 0.5, 0.0606], ["C", 0.8333, 0.8333, 0.0606], ["C", 0.6667, 1.0, 0.0606], ["C", 0.8333, 0.3333, 0.0606], ["C", 0.0, 0.6667, 0.0606], ["C", 0.0, 0.1667, 0.0606], ["Si", 0.1667, 0.5, 0.0971], ["Si", 0.3333, 0.8333, 0.0971], ["Si", 0.1667, 1.0, 0.0971], ["Si", 0.3333, 0.3333, 0.0971], ["Si", 0.5, 0.6667, 0.0971], ["Si", 0.5, 0.1667, 0.0971], ["Si", 0.6667, 0.5, 0.0971], ["Si", 0.8333, 0.8333, 0.0971], ["Si", 0.6667, 1.0, 0.0971], ["Si", 0.8333, 0.3333, 0.0971], ["Si", 0.0, 0.6667, 0.0971], ["Si", 0.0, 0.1667, 0.0971], ["C", 0.1667, 0.6667, 0.1092], ["C", 0.3333, 0.0, 0.1092], ["C", 0.1667, 0.1667, 0.1092], ["C", 0.3333, 0.5, 0.1092], ["C", 0.5, 0.8333, 0.1092], ["C", 0.5, 0.3333, 0.1092], ["C", 0.6667, 0.6667, 0.1092], ["C", 0.8333, 0.0, 0.1092], ["C", 0.6667, 0.1667, 0.1092], ["C", 0.8333, 0.5, 0.1092], ["C", 0.0, 0.8333, 0.1092], ["C", 0.0, 0.3333, 0.1092], ["Si", 0.1667, 0.6667, 0.1456], ["Si", 0.3333, 0.0, 0.1456], ["Si", 0.1667, 0.1667, 0.1456], ["Si", 0.3333, 0.5, 0.1456], ["Si", 0.5, 0.8333, 0.1456], ["Si", 0.5, 0.3333, 0.1456], ["Si", 0.6667, 0.6667, 0.1456], ["Si", 0.8333, 0.0, 0.1456], ["Si", 0.6667, 0.1667, 0.1456], ["Si", 0.8333, 0.5, 0.1456], ["Si", 0.0, 0.8333, 0.1456], ["Si", 0.0, 0.3333, 0.1456], ["C", 1.0, 0.5, 0.1577], ["C", 0.1667, 0.8333, 0.1577], ["C", 0.0, 0.0, 0.1577], ["C", 0.1667, 0.3333, 0.1577], ["C", 0.3333, 0.6667, 0.1577], ["C", 0.3333, 0.1667, 0.1577], ["C", 0.5, 0.5, 0.1577], ["C", 0.6667, 0.8333, 0.1577], ["C", 0.5, 1.0, 0.1577], ["C", 0.6667, 0.3333, 0.1577], ["C", 0.8333, 0.6667, 0.1577], ["C", 0.8333, 0.1667, 0.1577], ["Si", 1.0, 0.5, 0.1942], ["Si", 0.1667, 0.8333, 0.1942], ["Si", 0.0, 0.0, 0.1942], ["Si", 0.1667, 0.3333, 0.1942], ["Si", 0.3333, 0.6667, 0.1942], ["Si", 0.3333, 0.1667, 0.1942], ["Si", 0.5, 0.5, 0.1942], ["Si", 0.6667, 0.8333, 0.1942], ["Si", 0.5, 1.0, 0.1942], ["Si", 0.6667, 0.3333, 0.1942], ["Si", 0.8333, 0.6667, 0.1942], ["Si", 0.8333, 0.1667, 0.1942], ["C", 0.1667, 0.6667, 0.2063], ["C", 0.3333, 0.0, 0.2063], ["C", 0.1667, 0.1667, 0.2063], ["C", 0.3333, 0.5, 0.2063], ["C", 0.5, 0.8333, 0.2063], ["C", 0.5, 0.3333, 0.2063], ["C", 0.6667, 0.6667, 0.2063], ["C", 0.8333, 0.0, 0.2063], ["C", 0.6667, 0.1667, 0.2063], ["C", 0.8333, 0.5, 0.2063], ["C", 0.0, 0.8333, 0.2063], ["C", 0.0, 0.3333, 0.2063], ["H", 0.1667, 0.6667, 0.2269], ["H", 0.3333, 0.0, 0.2269], ["H", 0.1667, 0.1667, 0.2269], ["H", 0.3333, 0.5, 0.2269], ["H", 0.5, 0.8333, 0.2269], ["H", 0.5, 0.3333, 0.2269], ["H", 0.6667, 0.6667, 0.2269], ["H", 0.8333, 0.0, 0.2269], ["H", 0.6667, 0.1667, 0.2269], ["H", 0.8333, 0.5, 0.2269], ["H", 0.0, 0.8333, 0.2269], ["H", 0.0, 0.3333, 0.2269], ["Ca", 0.3282, 0.4977, 0.9428], ["Ca", 0.9948, 0.7006, 0.9437], ["Ca", 0.057, 0.1156, 0.9541], ["O", 0.531, 0.0342, 0.5607], ["Ca", 0.6764, 0.0923, 0.9374], ["O", 0.8265, 0.6812, 0.9681], ["Ca", 0.3778, 0.7091, 0.6936], ["Ca", 0.9607, 0.042, 0.8934], ["O", 0.6458, 0.8187, 0.5602], ["O", 0.1923, 0.8306, 0.5599], ["O", 0.2327, 0.757, 0.8358], ["O", 0.0057, 0.6856, 0.6169], ["Ca", 0.2349, 0.7941, 0.6405], ["O", 0.2139, 0.1316, 0.8739], ["Ca", 0.8547, 0.9135, 0.8155], ["O", 0.1947, 0.4266, 0.8478], ["O", 0.1325, 0.9211, 0.67], ["Ca", 0.583, 0.8212, 0.641], ["Ca", 0.0754, 0.852, 0.7513], ["O", 0.1728, 0.3669, 0.56], ["O", 0.7268, 0.9428, 0.9078], ["O", 0.8655, 0.1681, 0.9673], ["Ca", 0.422, 0.528, 0.7491], ["Ca", 0.0487, 0.7618, 0.8101], ["O", 0.4359, 0.0355, 0.9124], ["O", 0.1253, 0.248, 0.6756], ["Ca", 0.7338, 0.7497, 0.749], ["Ca", 0.481, 0.2905, 0.5864], ["O", 0.6697, 0.3397, 0.5606], ["O", 0.35, 0.6881, 0.6175], ["O", 0.0269, 0.3655, 0.6225], ["Ca", 0.0543, 0.4012, 0.6989], ["Ca", 0.8959, 0.7972, 0.6395], ["O", 0.7827, 0.2927, 0.9117], ["O", 0.6842, 0.3531, 0.6193], ["O", 0.7938, 0.5866, 0.6711], ["Ca", 0.3003, 0.0069, 0.8498], ["Ca", 0.5854, 0.2451, 0.8899], ["O", 0.9981, 0.913, 0.9265], ["O", 0.5324, 0.7518, 0.7314], ["O", 0.9106, 0.3719, 0.7995], ["Ca", 0.9892, 0.3661, 0.9347], ["O", 0.6785, 0.8593, 0.9687], ["O", 0.5625, 0.1169, 0.8521], ["O", 0.8077, 0.9122, 0.6672], ["O", 0.4475, 0.9091, 0.6677], ["O", 0.3499, 0.0182, 0.6188], ["Ca", 0.5268, 0.3343, 0.9482], ["Ca", 0.3478, 0.0073, 0.692], ["O", 0.2275, 0.8347, 0.7225], ["Ca", 0.761, 0.1785, 0.8241], ["O", 0.5981, 0.5151, 0.7271], ["Ca", 0.3572, 0.3782, 0.6931], ["Ca", 0.1204, 0.1847, 0.8399], ["Ca", 0.1451, 0.52, 0.5855], ["O", 0.5059, 0.48, 0.5611], ["Ca", 0.3517, 0.8391, 0.9411], ["Ca", 0.5571, 0.1206, 0.6403], ["Ca", 0.24, 0.123, 0.64], ["O", 0.3079, 0.1642, 0.9665], ["Ca", 0.7246, 0.2014, 0.5854], ["Ca", 0.8181, 0.5337, 0.5849], ["O", 0.342, 0.6712, 0.9683], ["Ca", 0.688, 0.7093, 0.6929], ["O", 0.3531, 0.3457, 0.6193], ["Ca", 0.1783, 0.5931, 0.8695], ["Ca", 0.2762, 0.3667, 0.888], ["O", 0.3086, 0.1556, 0.5609], ["Ca", 0.9201, 0.4853, 0.6399], ["Ca", 0.2844, 0.7004, 0.7479], ["O", 0.692, 0.3225, 0.9689], ["O", 0.0071, 0.5206, 0.9669], ["Ca", 0.6568, 0.9806, 0.8695], ["O", 0.2352, 0.5704, 0.9092], ["O", 0.1052, 0.2376, 0.9181], ["O", 0.8535, 0.1557, 0.5606], ["O", 0.3396, 0.6728, 0.561], ["O", 0.0046, 0.0077, 0.5604], ["O", 0.1093, 0.685, 0.7751], ["Ca", 0.2509, 0.4735, 0.6407], ["O", 0.3507, 0.613, 0.7839], ["O", 0.658, 0.9346, 0.817], ["Ca", 0.2628, 0.0947, 0.9159], ["O", 0.5063, 0.5091, 0.9677], ["Ca", 0.3769, 0.8708, 0.5851], ["O", 0.1325, 0.5907, 0.6712], ["O", 0.4461, 0.347, 0.9097], ["O", 0.1769, 0.8401, 0.9677], ["O", 0.2541, 0.494, 0.7212], ["Ca", 0.1558, 0.2027, 0.5845], ["Ca", 0.0045, 0.0098, 0.6907], ["O", 0.4672, 0.2486, 0.6785], ["O", 0.8872, 0.0784, 0.8514], ["Ca", 0.1473, 0.5056, 0.8079], ["O", 0.503, 0.0017, 0.9685], ["O", 0.9144, 0.8268, 0.721], ["O", 0.4687, 0.5862, 0.6705], ["O", 0.9031, 0.4631, 0.7205], ["O", 0.9746, 0.4965, 0.5608], ["O", 0.1649, 0.3429, 0.9693], ["Ca", 0.9224, 0.1366, 0.6396], ["Ca", 0.4993, 0.637, 0.586], ["Ca", 0.7481, 0.791, 0.9364], ["Ca", 0.8127, 0.9572, 0.5854], ["Ca", 0.5816, 0.481, 0.6404], ["Ca", 0.9015, 0.4829, 0.7636], ["O", 0.1055, 0.9799, 0.8234], ["O", 0.021, 0.0237, 0.617], ["Ca", 0.0199, 0.6976, 0.6951], ["Ca", 0.6866, 0.4086, 0.7017], ["Ca", 0.4333, 0.8056, 0.809], ["O", 0.8542, 0.7054, 0.5604], ["Ca", 0.057, 0.8665, 0.5845], ["O", 0.8806, 0.7787, 0.7829], ["O", 0.6774, 0.6977, 0.6187], ["O", 0.7007, 0.0436, 0.6197]]}, "structure_after_r2scan": {"lattice_angstrom": [[9.228, 5.328, 0.0], [-9.228, 5.328, 0.0], [0.0, 0.0, 51.872]], "sites_fractional": [["Si", 0.9941, 0.4991, 0.529], ["Si", 0.1701, 0.8319, 0.5285], ["Si", 0.9996, 0.9997, 0.5286], ["Si", 0.1674, 0.3382, 0.5288], ["Si", 0.3319, 0.6658, 0.529], ["Si", 0.3273, 0.1626, 0.5293], ["Si", 0.5005, 0.4955, 0.5291], ["Si", 0.6601, 0.8285, 0.5287], ["Si", 0.504, 0.0047, 0.5292], ["Si", 0.6654, 0.3324, 0.5286], ["Si", 0.8352, 0.6735, 0.5291], ["Si", 0.8366, 0.1645, 0.5294], ["C", 0.1639, 0.6628, 0.5164], ["C", 0.3343, 0.0001, 0.5165], ["C", 0.164, 0.1679, 0.5165], ["C", 0.3355, 0.5008, 0.5165], ["C", 0.4968, 0.8337, 0.5165], ["C", 0.4966, 0.3281, 0.5165], ["C", 0.6648, 0.6645, 0.5165], ["C", 0.8304, 0.9955, 0.5166], ["C", 0.6704, 0.168, 0.5166], ["C", 0.8297, 0.5018, 0.5166], ["C", 0.0032, 0.835, 0.5163], ["C", 0.9985, 0.3335, 0.5166], ["Si", 0.1664, 0.666, 0.4801], ["Si", 0.334, 0.0005, 0.4802], ["Si", 0.1665, 0.1672, 0.4802], ["Si", 0.3342, 0.5006, 0.4802], ["Si", 0.4995, 0.8337, 0.4802], ["Si", 0.4994, 0.3324, 0.4802], ["Si", 0.6665, 0.6663, 0.4802], ["Si", 0.8329, 0.9994, 0.4802], ["Si", 0.6678, 0.1672, 0.4802], ["Si", 0.8329, 0.5007, 0.4802], ["Si", 0.0009, 0.8339, 0.4801], ["Si", 0.9998, 0.3336, 0.4803], ["C", 0.1667, 0.5, 0.4677], ["C", 0.3333, 0.8333, 0.4677], ["C", 0.1667, 1.0, 0.4677], ["C", 0.3333, 0.3333, 0.4677], ["C", 0.5, 0.6667, 0.4677], ["C", 0.5, 0.1667, 0.4677], ["C", 0.6667, 0.5, 0.4677], ["C", 0.8333, 0.8333, 0.4677], ["C", 0.6667, 1.0, 0.4677], ["C", 0.8333, 0.3333, 0.4677], ["C", 0.0, 0.6667, 0.4677], ["C", 0.0, 0.1667, 0.4677], ["Si", 0.1667, 0.5, 0.4312], ["Si", 0.3333, 0.8333, 0.4312], ["Si", 0.1667, 1.0, 0.4312], ["Si", 0.3333, 0.3333, 0.4312], ["Si", 0.5, 0.6667, 0.4312], ["Si", 0.5, 0.1667, 0.4312], ["Si", 0.6667, 0.5, 0.4312], ["Si", 0.8333, 0.8333, 0.4312], ["Si", 0.6667, 1.0, 0.4312], ["Si", 0.8333, 0.3333, 0.4312], ["Si", 0.0, 0.6667, 0.4312], ["Si", 0.0, 0.1667, 0.4312], ["C", 0.1667, 0.6667, 0.4191], ["C", 0.3333, 0.0, 0.4191], ["C", 0.1667, 0.1667, 0.4191], ["C", 0.3333, 0.5, 0.4191], ["C", 0.5, 0.8333, 0.4191], ["C", 0.5, 0.3333, 0.4191], ["C", 0.6667, 0.6667, 0.4191], ["C", 0.8333, 0.0, 0.4191], ["C", 0.6667, 0.1667, 0.4191], ["C", 0.8333, 0.5, 0.4191], ["C", 0.0, 0.8333, 0.4191], ["C", 0.0, 0.3333, 0.4191], ["Si", 0.1667, 0.6667, 0.3827], ["Si", 0.3333, 0.0, 0.3827], ["Si", 0.1667, 0.1667, 0.3827], ["Si", 0.3333, 0.5, 0.3827], ["Si", 0.5, 0.8333, 0.3827], ["Si", 0.5, 0.3333, 0.3827], ["Si", 0.6667, 0.6667, 0.3827], ["Si", 0.8333, 0.0, 0.3827], ["Si", 0.6667, 0.1667, 0.3827], ["Si", 0.8333, 0.5, 0.3827], ["Si", 0.0, 0.8333, 0.3827], ["Si", 0.0, 0.3333, 0.3827], ["C", 1.0, 0.5, 0.3707], ["C", 0.1667, 0.8333, 0.3707], ["C", 0.0, 0.0, 0.3707], ["C", 0.1667, 0.3333, 0.3707], ["C", 0.3333, 0.6667, 0.3707], ["C", 0.3333, 0.1667, 0.3707], ["C", 0.5, 0.5, 0.3707], ["C", 0.6667, 0.8333, 0.3707], ["C", 0.5, 1.0, 0.3707], ["C", 0.6667, 0.3333, 0.3707], ["C", 0.8333, 0.6667, 0.3707], ["C", 0.8333, 0.1667, 0.3707], ["Si", 1.0, 0.5, 0.3341], ["Si", 0.1667, 0.8333, 0.3341], ["Si", 0.0, 0.0, 0.3341], ["Si", 0.1667, 0.3333, 0.3341], ["Si", 0.3333, 0.6667, 0.3341], ["Si", 0.3333, 0.1667, 0.3341], ["Si", 0.5, 0.5, 0.3341], ["Si", 0.6667, 0.8333, 0.3341], ["Si", 0.5, 1.0, 0.3341], ["Si", 0.6667, 0.3333, 0.3341], ["Si", 0.8333, 0.6667, 0.3341], ["Si", 0.8333, 0.1667, 0.3341], ["C", 0.1667, 0.6667, 0.322], ["C", 0.3333, 0.0, 0.322], ["C", 0.1667, 0.1667, 0.322], ["C", 0.3333, 0.5, 0.322], ["C", 0.5, 0.8333, 0.322], ["C", 0.5, 0.3333, 0.322], ["C", 0.6667, 0.6667, 0.322], ["C", 0.8333, 0.0, 0.322], ["C", 0.6667, 0.1667, 0.322], ["C", 0.8333, 0.5, 0.322], ["C", 0.0, 0.8333, 0.322], ["C", 0.0, 0.3333, 0.322], ["H", 0.1667, 0.6667, 0.3014], ["H", 0.3333, 0.0, 0.3014], ["H", 0.1667, 0.1667, 0.3014], ["H", 0.3333, 0.5, 0.3014], ["H", 0.5, 0.8333, 0.3014], ["H", 0.5, 0.3333, 0.3014], ["H", 0.6667, 0.6667, 0.3014], ["H", 0.8333, 0.0, 0.3014], ["H", 0.6667, 0.1667, 0.3014], ["H", 0.8333, 0.5, 0.3014], ["H", 0.0, 0.8333, 0.3014], ["H", 0.0, 0.3333, 0.3014], ["Si", 0.0025, 0.5015, 0.998], ["Si", 0.1711, 0.8336, 0.9989], ["Si", 0.9985, 0.9961, 0.0103], ["Si", 0.1652, 0.3367, 0.9997], ["Si", 0.3364, 0.67, 0.9991], ["Si", 0.3262, 0.1597, 0.9983], ["Si", 0.5031, 0.5019, 0.9981], ["Si", 0.6677, 0.8348, 0.9997], ["Si", 0.5024, 0.0022, 0.9987], ["Si", 0.6757, 0.3333, 0.9982], ["Si", 0.829, 0.6631, 0.0002], ["Si", 0.8401, 0.1695, 0.9993], ["C", 0.1685, 0.6673, 0.0114], ["C", 0.3342, 0.0002, 0.0115], ["C", 0.1655, 0.1674, 0.0123], ["C", 0.3355, 0.5007, 0.011], ["C", 0.5019, 0.8355, 0.0117], ["C", 0.4997, 0.3306, 0.0095], ["C", 0.6656, 0.667, 0.012], ["C", 0.8334, 0.0003, 0.0131], ["C", 0.6708, 0.1657, 0.0114], ["C", 0.8362, 0.501, 0.0118], ["C", 0.0013, 0.8301, 0.0121], ["C", 0.0012, 0.336, 0.0121], ["Si", 0.1672, 0.6666, 0.0479], ["Si", 0.3344, 0.0, 0.048], ["Si", 0.1677, 0.1682, 0.0495], ["Si", 0.3338, 0.5007, 0.0479], ["Si", 0.4998, 0.8333, 0.048], ["Si", 0.5003, 0.3325, 0.0472], ["Si", 0.6651, 0.6656, 0.0482], ["Si", 0.8318, 0.0002, 0.0497], ["Si", 0.6676, 0.1668, 0.0479], ["Si", 0.8335, 0.4994, 0.048], ["Si", 0.0004, 0.8312, 0.0495], ["Si", 0.9999, 0.3348, 0.0482], ["C", 0.1667, 0.5, 0.0606], ["C", 0.3333, 0.8333, 0.0606], ["C", 0.1667, 1.0, 0.0606], ["C", 0.3333, 0.3333, 0.0606], ["C", 0.5, 0.6667, 0.0606], ["C", 0.5, 0.1667, 0.0606], ["C", 0.6667, 0.5, 0.0606], ["C", 0.8333, 0.8333, 0.0606], ["C", 0.6667, 1.0, 0.0606], ["C", 0.8333, 0.3333, 0.0606], ["C", 0.0, 0.6667, 0.0606], ["C", 0.0, 0.1667, 0.0606], ["Si", 0.1667, 0.5, 0.0971], ["Si", 0.3333, 0.8333, 0.0971], ["Si", 0.1667, 1.0, 0.0971], ["Si", 0.3333, 0.3333, 0.0971], ["Si", 0.5, 0.6667, 0.0971], ["Si", 0.5, 0.1667, 0.0971], ["Si", 0.6667, 0.5, 0.0971], ["Si", 0.8333, 0.8333, 0.0971], ["Si", 0.6667, 1.0, 0.0971], ["Si", 0.8333, 0.3333, 0.0971], ["Si", 0.0, 0.6667, 0.0971], ["Si", 0.0, 0.1667, 0.0971], ["C", 0.1667, 0.6667, 0.1092], ["C", 0.3333, 0.0, 0.1092], ["C", 0.1667, 0.1667, 0.1092], ["C", 0.3333, 0.5, 0.1092], ["C", 0.5, 0.8333, 0.1092], ["C", 0.5, 0.3333, 0.1092], ["C", 0.6667, 0.6667, 0.1092], ["C", 0.8333, 0.0, 0.1092], ["C", 0.6667, 0.1667, 0.1092], ["C", 0.8333, 0.5, 0.1092], ["C", 0.0, 0.8333, 0.1092], ["C", 0.0, 0.3333, 0.1092], ["Si", 0.1667, 0.6667, 0.1456], ["Si", 0.3333, 0.0, 0.1456], ["Si", 0.1667, 0.1667, 0.1456], ["Si", 0.3333, 0.5, 0.1456], ["Si", 0.5, 0.8333, 0.1456], ["Si", 0.5, 0.3333, 0.1456], ["Si", 0.6667, 0.6667, 0.1456], ["Si", 0.8333, 0.0, 0.1456], ["Si", 0.6667, 0.1667, 0.1456], ["Si", 0.8333, 0.5, 0.1456], ["Si", 0.0, 0.8333, 0.1456], ["Si", 0.0, 0.3333, 0.1456], ["C", 1.0, 0.5, 0.1577], ["C", 0.1667, 0.8333, 0.1577], ["C", 0.0, 0.0, 0.1577], ["C", 0.1667, 0.3333, 0.1577], ["C", 0.3333, 0.6667, 0.1577], ["C", 0.3333, 0.1667, 0.1577], ["C", 0.5, 0.5, 0.1577], ["C", 0.6667, 0.8333, 0.1577], ["C", 0.5, 1.0, 0.1577], ["C", 0.6667, 0.3333, 0.1577], ["C", 0.8333, 0.6667, 0.1577], ["C", 0.8333, 0.1667, 0.1577], ["Si", 1.0, 0.5, 0.1942], ["Si", 0.1667, 0.8333, 0.1942], ["Si", 0.0, 0.0, 0.1942], ["Si", 0.1667, 0.3333, 0.1942], ["Si", 0.3333, 0.6667, 0.1942], ["Si", 0.3333, 0.1667, 0.1942], ["Si", 0.5, 0.5, 0.1942], ["Si", 0.6667, 0.8333, 0.1942], ["Si", 0.5, 1.0, 0.1942], ["Si", 0.6667, 0.3333, 0.1942], ["Si", 0.8333, 0.6667, 0.1942], ["Si", 0.8333, 0.1667, 0.1942], ["C", 0.1667, 0.6667, 0.2063], ["C", 0.3333, 0.0, 0.2063], ["C", 0.1667, 0.1667, 0.2063], ["C", 0.3333, 0.5, 0.2063], ["C", 0.5, 0.8333, 0.2063], ["C", 0.5, 0.3333, 0.2063], ["C", 0.6667, 0.6667, 0.2063], ["C", 0.8333, 0.0, 0.2063], ["C", 0.6667, 0.1667, 0.2063], ["C", 0.8333, 0.5, 0.2063], ["C", 0.0, 0.8333, 0.2063], ["C", 0.0, 0.3333, 0.2063], ["H", 0.1667, 0.6667, 0.2269], ["H", 0.3333, 0.0, 0.2269], ["H", 0.1667, 0.1667, 0.2269], ["H", 0.3333, 0.5, 0.2269], ["H", 0.5, 0.8333, 0.2269], ["H", 0.5, 0.3333, 0.2269], ["H", 0.6667, 0.6667, 0.2269], ["H", 0.8333, 0.0, 0.2269], ["H", 0.6667, 0.1667, 0.2269], ["H", 0.8333, 0.5, 0.2269], ["H", 0.0, 0.8333, 0.2269], ["H", 0.0, 0.3333, 0.2269], ["Ca", 0.3191, 0.4972, 0.9449], ["Ca", 0.986, 0.6736, 0.9447], ["Ca", 0.0372, 0.0837, 0.957], ["O", 0.5173, 0.0186, 0.5606], ["Ca", 0.6815, 0.0297, 0.9417], ["O", 0.8287, 0.671, 0.9693], ["Ca", 0.3483, 0.6743, 0.695], ["Ca", 0.9171, 0.9692, 0.8946], ["O", 0.6424, 0.8144, 0.5599], ["O", 0.1814, 0.8284, 0.5597], ["O", 0.1973, 0.6926, 0.8346], ["O", 0.9803, 0.6575, 0.6175], ["Ca", 0.2059, 0.7582, 0.6405], ["O", 0.166, 0.0776, 0.8757], ["Ca", 0.8141, 0.8451, 0.8194], ["O", 0.168, 0.374, 0.8494], ["O", 0.0937, 0.8791, 0.6712], ["Ca", 0.5582, 0.7901, 0.6428], ["Ca", 0.9953, 0.7671, 0.7513], ["O", 0.1695, 0.3518, 0.5601], ["O", 0.6832, 0.867, 0.9108], ["O", 0.863, 0.1603, 0.9683], ["Ca", 0.4119, 0.5064, 0.7492], ["Ca", 0.0185, 0.7111, 0.8107], ["O", 0.3416, 0.9426, 0.9014], ["O", 0.0883, 0.2099, 0.6767], ["Ca", 0.7148, 0.8192, 0.7585], ["Ca", 0.4771, 0.2998, 0.5856], ["O", 0.6628, 0.3298, 0.5603], ["O", 0.3242, 0.6592, 0.6172], ["O", 0.002, 0.3356, 0.6222], ["Ca", 0.0292, 0.3653, 0.6996], ["Ca", 0.8658, 0.7653, 0.6406], ["O", 0.7112, 0.1735, 0.9065], ["O", 0.6593, 0.3262, 0.6189], ["O", 0.7645, 0.5462, 0.6719], ["Ca", 0.2561, 0.9331, 0.8563], ["Ca", 0.5239, 0.1761, 0.8888], ["O", 0.9701, 0.8556, 0.9247], ["O", 0.5207, 0.7219, 0.7309], ["O", 0.8941, 0.2941, 0.7986], ["Ca", 0.9775, 0.3312, 0.9358], ["O", 0.687, 0.8571, 0.9689], ["O", 0.5173, 0.0389, 0.8486], ["O", 0.7753, 0.8765, 0.668], ["O", 0.4121, 0.8723, 0.6688], ["O", 0.3128, 0.9779, 0.6195], ["Ca", 0.5021, 0.3064, 0.9492], ["Ca", 0.3064, 0.9635, 0.6931], ["O", 0.1815, 0.7831, 0.7231], ["Ca", 0.7287, 0.105, 0.8215], ["O", 0.5216, 0.4356, 0.721], ["Ca", 0.3311, 0.3423, 0.6936], ["Ca", 0.0785, 0.1261, 0.8415], ["Ca", 0.1349, 0.4977, 0.5854], ["O", 0.5029, 0.4819, 0.5605], ["Ca", 0.3386, 0.8383, 0.9421], ["Ca", 0.5207, 0.0878, 0.6409], ["Ca", 0.2142, 0.0918, 0.6413], ["O", 0.2919, 0.1453, 0.9671], ["Ca", 0.6985, 0.1785, 0.586], ["Ca", 0.8145, 0.5203, 0.5841], ["O", 0.3424, 0.6758, 0.9677], ["Ca", 0.6534, 0.673, 0.6988], ["O", 0.3267, 0.315, 0.6201], ["Ca", 0.1711, 0.5532, 0.8704], ["Ca", 0.2306, 0.3062, 0.8912], ["O", 0.3092, 0.1547, 0.5606], ["Ca", 0.8902, 0.4507, 0.6395], ["Ca", 0.2334, 0.6488, 0.7503], ["O", 0.6917, 0.3324, 0.9675], ["O", 0.0082, 0.5025, 0.9667], ["Ca", 0.644, 0.9826, 0.8793], ["O", 0.1877, 0.4935, 0.9101], ["O", 0.0497, 0.1681, 0.9192], ["O", 0.8434, 0.1537, 0.5609], ["O", 0.3288, 0.6636, 0.5606], ["O", 0.9994, 0.9991, 0.5603], ["O", 0.045, 0.6091, 0.7748], ["Ca", 0.2268, 0.446, 0.6411], ["O", 0.3249, 0.5857, 0.785], ["O", 0.6549, 0.8937, 0.7989], ["Ca", 0.2127, 0.0383, 0.9169], ["O", 0.5097, 0.509, 0.9661], ["Ca", 0.3579, 0.8558, 0.5849], ["O", 0.1012, 0.5512, 0.6713], ["O", 0.4133, 0.2833, 0.9098], ["O", 0.1675, 0.8335, 0.9674], ["O", 0.2263, 0.4669, 0.7233], ["Ca", 0.1496, 0.1872, 0.5852], ["Ca", 0.9678, 0.9722, 0.6921], ["O", 0.4311, 0.1997, 0.6755], ["O", 0.8326, 0.0118, 0.8508], ["Ca", 0.1229, 0.4587, 0.8101], ["O", 0.4996, 0.0036, 0.9672], ["O", 0.8616, 0.8123, 0.7247], ["O", 0.4351, 0.5537, 0.6708], ["O", 0.8637, 0.41, 0.7201], ["O", 0.9769, 0.4965, 0.5603], ["O", 0.1572, 0.3249, 0.9684], ["Ca", 0.8972, 0.1068, 0.6405], ["Ca", 0.4932, 0.636, 0.5856], ["Ca", 0.7112, 0.7268, 0.9403], ["Ca", 0.8081, 0.9577, 0.5846], ["Ca", 0.5547, 0.4521, 0.6417], ["Ca", 0.8665, 0.3958, 0.7639], ["O", 0.0587, 0.9133, 0.828], ["O", 0.9967, 0.9975, 0.6172], ["Ca", 0.9883, 0.6513, 0.6939], ["Ca", 0.648, 0.359, 0.7003], ["Ca", 0.4224, 0.7719, 0.8112], ["O", 0.846, 0.694, 0.5604], ["Ca", 0.0414, 0.8498, 0.5856], ["O", 0.848, 0.7455, 0.7843], ["O", 0.6484, 0.6638, 0.6199], ["O", 0.6729, 0.0154, 0.6203]]}, "definitions": "The barrier for holes is the channel's valence edge less the insulator's, and that for electrons is the insulator's conduction edge less the channel's. By our own rule, the glass's valence edge passes over one filled level for every 20 anions, which in oxides usually puts it 0.2 to 0.7 eV under the highest, and with nitrogen can put it further. Its conduction edge passes over up to as many empty levels that are spread over fewer than ten atoms.", "notes_on_the_results": {"why_null": "Most of this design's stacks have no gap, so charge can cross their interfaces and pin the line-up. The mean barriers are left null, as are those of each stack with no gap."}, "run_times": ["r²SCAN and HSE06 on the channel's crystal (8 atoms): 8 s on 16 vCPUs (Intel Xeon).", "melt, quench and vibrations of the glass with PET-MAD, 6 runs (112 atoms): 1,870 to 2,284 s each on 4 vCPUs (AMD EPYC).", "r²SCAN relaxation of the glass in the DFT code, 6 runs (112 atoms): 133 to 741 s each on 16 vCPUs (AMD EPYC).", "levels of the glass in the DFT code, once with HSE06 and twice with dielectric-dependent PBE0, 6 runs (112 atoms): 326 to 710 s each on 16 vCPUs (AMD EPYC, Intel Xeon).", "melt and quench of the insulator on the channel with PET-MAD, 10 runs (284 atoms): 600 to 3,701 s each on 16 vCPUs (AMD EPYC, Intel Xeon).", "r²SCAN relaxation of the stack in the DFT code, 10 runs (380 atoms): 339 to 918 s each on 16 vCPUs (AMD EPYC, Intel Xeon)."]}